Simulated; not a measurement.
{"formula": "Mg4RhAu", "space_group": "C2/m", "property": "plasma frequency and Fermi velocity", "method": {"name": "r²SCAN", "program": "The DFT code and BoltzTraP2 26.3.1", "known_error": "In our tests on 28 metals, its plasma frequencies missed the measured ones by 13% in the median and were mostly too high, most of all in the magnets Fe and FeSn, at 1.7 and 2.6 times the measured."}, "notes": ["BoltzTraP2 interpolated the bands from 3958 irreducible k-points. The sums over the Fermi surface are at 300 K, without spin–orbit coupling. The plasma frequency is Drude's, unscreened. All electrons are taken to have one mean free path λ, which isn't calculated. Correlations that make electrons heavier are left out."], "values": {"plasma_frequency_eV": 5.63, "rms_fermi_velocity_1e5_m_per_s": 8.45, "resistivity_times_mean_free_path_1e-16_ohm_m2": 13.6, "lowest_plasma_frequency_eV": 5.11, "highest_plasma_frequency_eV": 6.35, "resistivity_times_mean_free_path_along_best_axis_1e-16_ohm_m2": 10.7, "resistivity_times_mean_free_path_along_worst_axis_1e-16_ohm_m2": 15.9}, "structure": {"cell": {"a": 10.507, "b": 3.265, "c": 6.556, "beta": 108.23}, "sites": [["Mg", "4i", 0.3524, 0, 0.6877], ["Mg", "4i", 0.3533, 0, 0.1653], ["Rh", "2a", 0, 0, 0], ["Au", "2c", 0, 0, 0.5]], "relaxed_in": "r²SCAN", "starting_structure": "a calculated one from the Alexandria database"}, "ground_state": {"method": "r²SCAN", "program": "dft", "energy_above_hull_meV_per_atom": 37, "magnetic_order": "none"}, "notes_on_the_results": {"notes": ["The plasma frequency is 6.35 eV at 7° from the normal to the ab plane, 5.36 at 7° from a and 5.11 along b, with a root mean square of 5.63. On their own k-mesh, these sums have 0.30 states per eV and atom at the Fermi level.", "The resistivity times λ is 10.7 × 10⁻¹⁶ Ω m² at 9° from c, 15.5 at 9° from the normal to the bc plane and 15.9 along b, with a harmonic mean of 13.6."]}, "run_times": {"this_property": ["r²SCAN single point with band energies, 8 runs (6 atoms, 480 k-points): from 6 s (bands at 320 k-points) to 20 s (bands at 1,979 k-points) on 16 vCPUs (AMD EPYC), summing to 92 s.", "BoltzTraP2, band interpolation and Boltzmann transport, 3 runs (6 atoms, 4 bands): from 15 s (1,472 irreducible k-points) to 16 s (516 irreducible k-points) on 4 vCPUs (Intel Xeon), summing to 47 s.", "BoltzTraP2, band interpolation and Boltzmann transport (6 atoms, 4 bands, 3,958 irreducible k-points): 44 s on 32 vCPUs (AMD EPYC).", "Together these used 51 vCPU-minutes."]}}